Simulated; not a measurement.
{"material": "amorphous SiO₂/largely crystalline HfO₂ with an oxide layer of 75% Sc and 25% P", "family": "dipole layers between amorphous silica and largely crystalline hafnia", "design": {"dopant": "P", "codopant": "Sc", "share": 75}, "added_cations_1e14_per_cm2": {"P": 1.81, "Sc": 5.44}, "method": "Learned potentials made this structure. NEP89 quenched the two films, and PET-MAD relaxed them, and then, with every mass set to 25 u, melted the middle of the stack at 5000 K, held it at 3200 K for 4.5 ps, cooled it to 1400 K in 9 ps and then to 100 K, and relaxed it. r²SCAN at 500 eV (PAW, Γ point, dipole correction) then relaxed it for up to 12 steps, towards 0.12 eV/Å. Atoms tagged 0 stayed where the potentials put them, and those tagged 2 moved as one body. The undoped stacks' and crystalline oxides' values were calculated beforehand in the DFT code, with the same PAW files. A threshold shift is the vacuum step of a blank, which is the same stack with a layer of HfO₂, less this stack's. In trials with P alone, no chain of bonds joined the silica to the hafnia in 3 of 16 cells. The shift of such a cell is that of two separate faces with the oxide between them, and not of a bonded gate stack.", "check_against_measurements": "This method missed its check: for six elements, differences between mean shifts were 0.32 V off, where 0.25 was allowed and predicting no change gives 0.44. That supports a large change's direction, and not its size. The other quantities are unchecked. No measured shift was compared for P. Measured with Sc alone, in other stacks: −0.05 V for a whole film of its oxide, with fixed charge taken out (Adachi et al., ECS Transactions 11(4), 157, 2007).", "limits": "There is no silicon channel, gate metal or fixed charge, and the layer was put at the interface by hand. The potentials have no explicit long-range electrostatics. PET-MAD's energies favour large dipoles more than r²SCAN's do, so it probably exaggerates differences between layers. The slab's free faces can set its gap. The melt's height is fixed by an assumed volume for each oxide, which the added thickness mostly repeats.", "note": "This is one small glass. Its step scatters from glass to glass by 0.6 to 1.2 V, depending on the layer, so only the mean of many is a prediction. A state's shares are as the DFT code divides it among the atoms, and another division would give other shares.", "zero_of_the_shifts": "The blank only adds HfO₂ to HfO₂, which should shift nothing, yet its vacuum step lies 0.26 ± 0.05 V from that of the stack with no layer, for an unknown cause. So the zero of these shifts is unsure by about that much, and those from the blank were mostly more negative than the measured ones. This layer's mean shift is negative from the blank and positive from the stack with no layer, so the calculation doesn't show which way it moves a threshold.", "threshold_shift_of_all_cells_V": {"mean": -0.219, "standard_error": 0.077, "cells": 128, "mean_from_the_stack_with_no_layer": 0.046}, "r2SCAN": {"vacuum_step_hafnia_less_silica_eV": -1.51, "slab_gap_eV": 4.334, "highest_filled_state_shares": {"Si": 0.0, "O": 0.95, "Hf": 0.05, "Sc": 0.0, "P": 0.0}, "lowest_empty_state_shares": {"Si": 0.01, "O": 0.28, "Hf": 0.29, "Sc": 0.41, "P": 0.01}, "threshold_shift_V": -0.018, "largest_force_left_eV_per_angstrom": 0.07, "dopants": {"P": {"effective_coordination_number": 3.91, "oxygen_bond_angstrom": 1.535, "share_of_its_oxygens_on_Si": 0.0, "share_of_its_oxygens_on_Hf": 0.75}, "Sc": {"effective_coordination_number": 4.47, "oxygen_bond_angstrom": 2.053, "share_of_its_oxygens_on_Si": 0.37, "share_of_its_oxygens_on_Hf": 0.74}}, "Si_O_Si_bridges": 43, "oxygens_on_one_Si": 10, "O_O_bonds": 0}, "structure_from_the_learned_potentials": {"cell_angstrom": [10.5, 10.5, 29.0], "elements": "Si O O O O O O O O O Si O Si O O Si Si Si O O O O Si O O O O O Si O O Si O O O Si Si O O O O O O O O Si O Si O O Si Si Si O Si Si Si Si O O Si O O Si O O O Si O O Si O O O Hf Hf Hf O O Hf Hf O O O O Hf O O O Hf O O Hf O O O Hf O O Hf Hf Hf O Hf O O O O Hf O Hf O O O Hf Hf O O O O Hf O Hf O Hf O O O O Hf O O O O O O O Hf O O O O Hf Hf Sc P O Sc O O Sc O O O Sc O O Sc O O Sc O O P O O", "tags": "1011111110001011000010010010010011111100010010001011111110001100110001112112111111112222111212121212212112212222211121222121221212221121112112221111111111111111111111", "positions_angstrom": [[6.124, 4.595, 12.817], [1.604, 3.578, 8.639], [9.154, 1.538, 9.633], [5.441, 3.696, 11.648], [7.184, 5.592, 12.128], [8.056, 9.679, 9.82], [7.046, 0.312, 12.036], [5.114, 5.443, 13.835], [5.471, 9.457, 10.5], [5.848, 6.997, 9.002], [1.526, 3.075, 7.106], [8.261, 9.441, 5.375], [9.744, 1.987, 11.072], [1.726, 1.472, 7.041], [9.517, 6.831, 12.282], [0.227, 7.486, 13.147], [8.939, 3.014, 6.021], [4.393, 4.19, 7.048], [9.164, 0.213, 7.498], [5.529, 4.785, 5.99], [4.52, 1.429, 10.443], [5.599, 0.946, 6.204], [9.341, 0.075, 5.881], [1.381, 0.688, 14.22], [7.541, 5.536, 7.56], [2.897, 3.779, 6.443], [2.755, 4.75, 14.92], [0.413, 10.182, 5.619], [8.28, 0.438, 8.819], [1.67, 7.049, 12.508], [4.138, 5.215, 8.281], [7.196, 8.347, 6.007], [1.222, 5.384, 10.517], [7.317, 8.174, 11.815], [0.074, 9.086, 13.239], [0.061, 0.189, 13.354], [2.27, 8.765, 9.063], [5.046, 3.781, 15.88], [1.435, 9.415, 7.859], [3.192, 10.084, 5.97], [8.231, 4.339, 5.318], [0.469, 2.983, 10.883], [5.116, 2.912, 7.744], [6.744, 0.899, 8.534], [8.26, 6.665, 9.868], [7.1, 5.345, 6.0], [7.702, 2.66, 7.045], [7.386, 6.855, 8.503], [2.903, 9.881, 10.07], [7.171, 6.848, 5.32], [1.587, 3.858, 10.201], [4.278, 6.614, 9.08], [4.184, 2.661, 11.467], [6.759, 3.509, 13.86], [4.407, 10.437, 9.807], [8.081, 6.793, 11.5], [6.988, 9.562, 11.064], [1.708, 10.411, 6.602], [7.702, 8.119, 7.537], [9.097, 1.572, 5.23], [4.296, 5.078, 15.203], [1.339, 7.882, 10.04], [4.488, 10.1, 8.2], [6.295, 1.896, 7.342], [3.354, 7.744, 8.37], [10.437, 0.722, 11.851], [5.653, 8.899, 6.025], [4.717, 10.113, 6.59], [10.487, 3.394, 6.532], [3.031, 3.545, 10.796], [2.005, 6.709, 10.944], [3.608, 6.534, 10.591], [4.707, 5.765, 23.77], [3.62, 5.887, 19.591], [7.129, 4.003, 15.892], [6.145, 9.268, 22.244], [5.211, 9.141, 18.144], [10.131, 9.854, 16.347], [3.469, 8.639, 18.664], [7.304, 0.495, 19.572], [5.168, 5.609, 18.308], [1.389, 6.804, 17.784], [5.27, 9.279, 16.061], [2.335, 8.675, 15.848], [2.265, 5.767, 23.719], [0.895, 2.267, 22.238], [9.957, 9.266, 23.77], [5.031, 0.518, 21.952], [10.372, 4.772, 16.306], [8.66, 0.959, 16.203], [0.85, 8.867, 19.937], [10.28, 7.517, 21.956], [7.705, 7.44, 19.615], [5.032, 7.516, 21.957], [8.639, 9.274, 19.722], [10.281, 4.018, 21.954], [0.347, 2.179, 18.54], [2.265, 2.267, 23.712], [1.091, 5.659, 20.084], [8.811, 4.015, 23.347], [6.148, 2.266, 22.248], [10.136, 9.406, 18.415], [9.957, 5.766, 23.77], [2.236, 7.455, 19.599], [9.107, 0.876, 18.403], [5.031, 4.015, 21.956], [2.306, 0.514, 21.756], [5.514, 0.604, 18.423], [0.896, 5.768, 22.244], [2.265, 9.27, 23.717], [3.559, 4.014, 23.344], [7.516, 2.269, 23.726], [7.559, 4.012, 21.763], [4.246, 3.577, 18.588], [1.72, 10.465, 16.126], [10.356, 5.452, 18.415], [7.558, 0.522, 21.763], [1.211, 0.335, 18.088], [7.558, 7.516, 21.762], [4.706, 9.266, 23.768], [3.559, 0.515, 23.342], [9.401, 3.592, 18.726], [6.145, 5.765, 22.246], [8.895, 5.848, 19.765], [3.56, 7.515, 23.346], [7.516, 9.27, 23.717], [6.209, 9.227, 20.025], [2.309, 4.018, 21.758], [7.42, 8.415, 14.919], [8.81, 7.516, 23.346], [9.959, 2.265, 23.767], [10.28, 0.516, 21.952], [0.659, 3.393, 14.283], [1.411, 3.926, 18.145], [4.706, 2.264, 23.77], [6.762, 2.307, 20.107], [3.203, 1.49, 16.149], [2.62, 4.064, 19.705], [7.516, 5.768, 23.719], [8.643, 2.684, 11.976], [9.304, 7.466, 17.842], [2.308, 7.516, 21.762], [0.896, 9.267, 22.242], [8.811, 0.516, 23.347], [2.571, 2.582, 14.446], [10.328, 3.467, 15.52], [0.2, 7.003, 14.723], [7.612, 1.681, 13.219], [7.064, 2.138, 16.824], [7.505, 9.795, 17.005], [4.89, 2.163, 17.271], [1.366, 2.398, 20.176], [6.314, 5.777, 20.107], [6.896, 0.393, 14.932], [8.908, 7.341, 15.786], [7.882, 5.766, 15.663], [9.27, 0.741, 14.199], [2.006, 6.761, 15.886], [6.264, 7.391, 18.12], [0.159, 2.178, 16.414], [7.674, 4.118, 19.7], [8.851, 3.06, 15.239], [6.774, 4.54, 17.874], [6.715, 9.539, 15.638], [4.218, 6.18, 16.434], [3.708, 2.227, 12.952]]}, "structure_after_r2SCAN": {"cell_angstrom": [10.5, 10.5, 29.0], "elements": "Si O O O O O O O O O Si O Si O O Si Si Si O O O O Si O O O O O Si O O Si O O O Si Si O O O O O O O O Si O Si O O Si Si Si O Si Si Si Si O O Si O O Si O O O Si O O Si O O O Hf Hf Hf O O Hf Hf O O O O Hf O O O Hf O O Hf O O O Hf O O Hf Hf Hf O Hf O O O O Hf O Hf O O O Hf Hf O O O O Hf O Hf O Hf O O O O Hf O O O O O O O Hf O O O O Hf Hf Sc P O Sc O O Sc O O O Sc O O Sc O O Sc O O P O O", "tags": "1011111110001011000010010010010011111100010010001011111110001100110001112112111111112222111212121212212112212222211121222121221212221121112112221111111111111111111111", "positions_angstrom": [[6.163, 4.452, 12.756], [1.604, 3.578, 8.639], [9.168, 1.513, 9.643], [5.53, 3.546, 11.575], [7.143, 5.528, 12.078], [8.068, 9.636, 9.769], [7.064, 0.279, 11.933], [5.109, 5.203, 13.791], [5.477, 9.36, 10.488], [5.848, 6.997, 9.002], [1.526, 3.075, 7.106], [8.261, 9.441, 5.375], [9.861, 1.819, 11.069], [1.726, 1.472, 7.041], [9.511, 6.603, 12.241], [0.226, 7.221, 13.112], [8.939, 3.014, 6.021], [4.393, 4.19, 7.048], [9.164, 0.213, 7.498], [5.529, 4.785, 5.99], [4.534, 1.339, 10.378], [5.599, 0.946, 6.204], [9.341, 0.075, 5.881], [1.436, 0.345, 14.094], [7.541, 5.536, 7.56], [2.897, 3.779, 6.443], [2.784, 4.388, 14.847], [0.413, 10.182, 5.619], [8.28, 0.438, 8.819], [1.69, 6.887, 12.483], [4.138, 5.215, 8.281], [7.196, 8.347, 6.007], [1.218, 5.245, 10.562], [7.389, 8.126, 11.784], [0.042, 8.807, 13.196], [0.09, -0.096, 13.248], [2.246, 8.704, 9.05], [5.098, 3.416, 15.763], [1.435, 9.415, 7.859], [3.192, 10.084, 5.97], [8.231, 4.339, 5.318], [0.672, 2.712, 10.902], [5.116, 2.912, 7.744], [6.744, 0.899, 8.534], [8.271, 6.613, 9.846], [7.1, 5.345, 6.0], [7.702, 2.66, 7.045], [7.386, 6.855, 8.503], [2.906, 9.774, 10.087], [7.171, 6.848, 5.32], [1.65, 3.743, 10.212], [4.284, 6.606, 9.065], [4.245, 2.556, 11.406], [6.846, 3.371, 13.769], [4.405, 10.338, 9.803], [8.079, 6.706, 11.47], [7.008, 9.492, 11.009], [1.708, 10.411, 6.602], [7.702, 8.119, 7.537], [9.097, 1.572, 5.23], [4.324, 4.723, 15.137], [1.327, 7.759, 9.993], [4.488, 10.1, 8.2], [6.295, 1.896, 7.342], [3.357, 7.727, 8.346], [10.459, 0.446, 11.75], [5.653, 8.899, 6.025], [4.717, 10.113, 6.59], [10.487, 3.394, 6.532], [3.126, 3.502, 10.764], [2.004, 6.595, 10.907], [3.607, 6.485, 10.566], [4.755, 5.275, 23.636], [3.643, 5.407, 19.49], [7.197, 3.659, 15.818], [6.194, 8.778, 22.11], [5.259, 8.667, 17.979], [10.163, 9.41, 16.222], [3.543, 8.154, 18.562], [7.339, 0.022, 19.44], [5.193, 5.16, 18.223], [1.417, 6.376, 17.67], [5.287, 8.855, 15.898], [2.385, 8.283, 15.756], [2.313, 5.277, 23.585], [0.944, 1.777, 22.105], [10.006, 8.776, 23.636], [5.079, 0.028, 21.819], [10.439, 4.349, 16.184], [8.686, 0.523, 16.082], [0.908, 8.409, 19.818], [10.328, 7.027, 21.822], [7.758, 6.991, 19.481], [5.08, 7.026, 21.823], [8.688, 8.829, 19.604], [10.329, 3.528, 21.82], [0.376, 1.741, 18.391], [2.313, 1.777, 23.578], [1.121, 5.181, 19.951], [8.86, 3.525, 23.214], [6.197, 1.776, 22.115], [10.194, 8.965, 18.308], [10.006, 5.276, 23.636], [2.282, 6.981, 19.471], [9.132, 0.423, 18.277], [5.079, 3.525, 21.822], [2.355, 0.024, 21.623], [5.576, 0.133, 18.254], [0.945, 5.278, 22.11], [2.314, 8.78, 23.583], [3.607, 3.524, 23.211], [7.564, 1.779, 23.592], [7.607, 3.522, 21.629], [4.278, 3.107, 18.474], [1.765, 10.071, 15.989], [10.392, 5.007, 18.28], [7.607, 0.032, 21.63], [1.252, -0.096, 17.943], [7.606, 7.026, 21.628], [4.754, 8.776, 23.634], [3.607, 0.025, 23.208], [9.424, 3.143, 18.563], [6.194, 5.275, 22.112], [8.925, 5.38, 19.622], [3.608, 7.025, 23.212], [7.564, 8.78, 23.583], [6.253, 8.75, 19.874], [2.357, 3.528, 21.624], [7.401, 7.998, 14.709], [8.859, 7.026, 23.212], [10.008, 1.775, 23.634], [10.328, 0.026, 21.818], [0.701, 3.001, 14.154], [1.458, 3.464, 18.006], [4.755, 1.774, 23.637], [6.802, 1.826, 19.977], [3.254, 1.085, 16.032], [2.65, 3.583, 19.574], [7.564, 5.278, 23.585], [8.842, 2.534, 12.054], [9.357, 7.058, 17.764], [2.357, 7.026, 21.628], [0.944, 8.777, 22.108], [8.86, 0.026, 23.213], [2.622, 2.227, 14.359], [10.364, 3.061, 15.384], [0.195, 6.68, 14.662], [7.693, 1.534, 13.186], [7.108, 1.727, 16.66], [7.548, 9.31, 16.81], [4.961, 1.733, 17.137], [1.376, 1.926, 20.038], [6.356, 5.313, 19.987], [6.912, -0.009, 14.783], [8.91, 7.065, 15.722], [7.957, 5.429, 15.722], [9.305, 0.427, 14.105], [2.021, 6.372, 15.767], [6.313, 6.926, 17.99], [0.177, 1.756, 16.266], [7.715, 3.645, 19.57], [8.88, 2.702, 15.109], [6.771, 4.053, 17.792], [6.717, 9.125, 15.442], [4.232, 5.786, 16.393], [3.799, 2.057, 12.878]]}, "run_times": ["melt and quench of 2 cells with the learned potential PET-MAD, 64 runs (166 atoms): 2,189 to 5,757 s each on 4 vCPUs (AMD EPYC, Intel Xeon).", "r²SCAN relaxation, 128 runs (166 atoms): 149 to 872 s each on 16 vCPUs (AMD EPYC, Intel Xeon).", "HSE06 single point, 4 runs (166 atoms): 520 to 951 s each on 16 vCPUs (AMD EPYC, Intel Xeon)."]}